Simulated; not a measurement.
{"formula": "TiAgSn", "space_group": "P6_3/mmc", "property": "electric field gradients and quadrupole couplings", "method": {"name": "r²SCAN", "program": "dft", "known_error": "In our tests on 74 crystals, none a known magnet or with a U, 83 quadrupole couplings lay typically 10% from the measured ones, but small ones can be far off, and in four salts with nearly degenerate d orbitals Fe's Mössbauer splittings were mostly 1.6 to 3 times too large."}, "notes": ["The gradients are for atoms at rest. Vzz is the tensor's principal value of largest size. A coupling is the size of eQVzz/h, for the isotope's tabulated quadrupole moment Q (Stone, IAEA, INDC(NDS)-0833, 2021).", "Spin–orbit coupling is left out, which can move the gradients at and beside Sn. In our tests it moved some heavy elements' by next to nothing, and Bi's in Bi₂Se₃ by over half.", "The gradients are those of the magnetic state, whose order, uneven filling of the orbitals or slight distortion can give a site a gradient or an asymmetry that the structure's symmetry forbids. Where it makes a site's atoms differ, the largest is given. An NQR line leaves out the hyperfine field of that order, which would split it."], "caution": "Some of these results are doubtful; see the notes after them.", "values": {"sites": {"Ti": {"Vzz_1e21_V_per_m2": -5.39, "asymmetry": 0.15, "Vzz_axis": "along c (towards a neighbouring Ti)", "isotope": "49Ti", "quadrupole_coupling_size_MHz": 32.2, "highest_NQR_line_MHz": 6.88}, "Ag": {"Vzz_1e21_V_per_m2": 1.88, "asymmetry": 0.24}, "Sn": {"Vzz_1e21_V_per_m2": 9.83, "asymmetry": 0.14}}}, "structure": {"cell": {"a": 4.652, "c": 6.097}, "sites": [["Ti", "2a", 0, 0, 0], ["Ag", "2c", "1/3", "2/3", 0.25], ["Sn", "2d", "1/3", "2/3", 0.75]], "relaxed_in": "r²SCAN", "starting_structure": "a guess, made by putting other elements into a known structure and scaling its cell"}, "ground_state": {"method": "r²SCAN", "program": "dft", "energy_above_hull_meV_per_atom": 169, "magnetic_order": "antiferromagnetic"}, "notes_on_the_results": {"notes": ["Among the atoms of Ti, Vzz lies along 2 different directions.", "At Ag and Sn, a coarser mesh of k-points may change the gradient by up to a quarter, or by 0.04 × 10²¹ V/m² where it is small.", "The remaining notes are on the crystal's structure and ground state.", "The crystal's relaxation began in space group P6_3mc with 6 atoms in the primitive cell, and ended within 0.03 Å of the higher symmetry of space group P6_3/mmc.", "Only some starts reach its moments, and DFT often gives such a metal moments that the real one lacks, so this one's may not be real.", "In its magnetic order, a distortion shifts atoms by up to 0.01 Å, which is averaged out in the structure that is given."]}, "run_times": {"this_property": ["r²SCAN single point with electric field gradients, 2 runs (12 atoms, spin-polarised): 49 s (378 k-points) and 82 s (840 k-points) on 16 vCPUs (AMD EPYC)."]}}